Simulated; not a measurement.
{"formula": "As2Se3", "space_group": "P2_1/c", "property": "point defect", "of": {"defect": "interstitial Ni"}, "method": {"name": "HSE06 supercell at one k-point, with the atoms relaxed from where r²SCAN+rVV10 left them after a search in PBEsol, and corrected for its size, with r²SCAN+rVV10's changes of energy in a larger supercell of 120 atoms", "program": "VASP 6.6.1, with our DFT code for the band gap and the permittivities, and pydefect 0.10.1 for the correction", "known_error": "Twelve levels of V to Ni in five semiconductors, none an oxide or halide, lay 0.2 eV too near the valence band on average and up to 0.75; those tests had no larger supercell and no relaxation in the hybrid. This method failed a later check on impurities of many sorts, though it would have passed without the cases in Ge. It missed 11 of 52 measured levels, and we allowed at most a fifth. With each missed one put at a band edge, it was off by 17% of the gap on average, and a guess of mid-gap by 24%. That leaves out 54 more, which it hadn't settled or hadn't been run for. Of the 33 in hosts other than Ge it missed 2, and was off by 9%, against that guess's 24%."}, "notes": ["Charges from +4 to 0 were calculated, in a supercell of 60 atoms whose images lie 10.0 Å apart. There, at one mean-value k-point, away from Γ, VASP relaxed 74 defect structures with PBEsol, and then, with r²SCAN+rVV10, the best at each charge that the defect held. A relaxation stops, often at its first step in the second functional, once it is predicted to gain under 4 meV more in the first or 8 meV in the second, and that gain is counted. One that runs out of steps may have up to 50 meV left. The size correction (after Kumagai and Oba) uses a static permittivity of 7.4 to 14.9 by axis.", "Only its likeliest places were calculated, so a lower one may have been missed. Only the nearest neighbours are listed, so longer bonds may be left out.", "The remaining notes are on the crystal's structure and ground state.", "The gap in r²SCAN+rVV10 is typically 20 to 30% too narrow, by our tests."], "structure": {"cell": {"a": 4.327, "b": 10.001, "c": 12.799, "beta": 109.23}, "sites": [["As", "4e", 0.1074, 0.1756, 0.4892], ["As", "4e", 0.374, 0.1972, 0.7646], ["Se", "4e", 0.1291, 0.6195, 0.5972], ["Se", "4e", 0.3164, 0.0914, 0.3468], ["Se", "4e", 0.4409, 0.7022, 0.3782]], "relaxed_in": "r²SCAN+rVV10", "starting_structure": "a measured one from the Crystallography Open Database"}, "values": {"host_band_gap_eV": 2.07, "stable_charges": [2, 1, 0], "further_charges_may_be_stable": true, "transition_levels": [{"charges": "+2/+1", "above_valence_band_eV": 0.53, "below_conduction_band_eV": 1.54}, {"charges": "+1/0", "above_valence_band_eV": 1.37, "below_conduction_band_eV": 0.7}], "capture_of_a_carrier": {"charge_before": 0, "captures": "hole", "zero_phonon_line_eV": 1.37, "relaxation_energy_eV": 0.66, "mean_phonon_energy_meV": null, "huang_rhys_factor": null, "classical_barrier_to_nonradiative_capture_eV": null, "emission_peak_if_radiative_eV": 0.71, "emission_width_at_300_K_eV": 0.44}}, "ground_state": {"method": "r²SCAN+rVV10", "program": "our DFT code", "energy_above_hull_meV_per_atom": 0, "magnetic_order": "none"}, "notes_on_the_results": {"notes": ["VASP then relaxed the perfect cell and five of the defect's structures in HSE06, on the same lattice but without dispersion forces. The perfect cell's atoms moved by up to 0.04 Å, which gained 0.13 eV, and the defect's structures were given the same moves beforehand. The valence-band top is the perfect cell's highest level, moved by r²SCAN's step from its k-point to the true top. The gap of 2.07 eV is HSE06's by our DFT code on r²SCAN's structure, plus the 0.07 eV by which relaxing widened it at the cell's k-point.", "With r²SCAN+rVV10, VASP also relaxed the states that are stable or nearly so in a larger supercell, of 120 atoms whose images lie 15.7 Å apart, and corrected them likewise. That changed their energies by +0.09 eV at +3, +0.05 eV at +2, 0.00 eV at +1 and 0.00 eV at 0. HSE06 wasn't run in that cell, and its energies at those charges are given the same changes.", "As the Fermi level rises through the gap, the defect's charge goes from +2 to +1, then 0. (+2/+1) lies 0.53 eV above the valence-band top and 1.54 eV below the conduction-band bottom. (+1/0) lies 1.37 eV above the valence-band top and 0.70 eV below the conduction-band bottom. No negative state was found to be stable in the gap.", "Counting from the valence-band top, the study from r²SCAN+rVV10's energies, in HSE06's gap of 2.00 eV on r²SCAN's structure, has (+2/+1) at 0.49 eV; (+1/0) at 0.73 eV.", "At a charge of +2, with two unpaired electrons and 80% of the atoms' spin on one Ni, it has 6 Se at 2.53 to 2.75 Å. At a charge of +1, with one unpaired electron and 89% of the atoms' spin on one Ni, it has 6 Se at 2.48 to 2.87 Å. At a charge of 0, it has 2 As at 2.32 Å and 3 Se at 2.31 to 2.35 Å.", "The defect's own relaxation in HSE06 gained 0.06 eV at +4, 0.03 eV at +3, 0.01 eV at +2, 0.03 eV at +1 and 0.02 eV at 0.", "At a charge of 0 the defect can capture a hole from the valence-band top, which frees 1.37 eV. The atoms then rearrange, by 36.9 amu^½ Å in mass-weighted distance, and give 0.66 eV to phonons, so the emission peaks at 0.71 eV. Of that relaxation, 0.05 eV is the correction for the cell's size, mostly for the ions' polarisation beyond it. The motion and its forces are only those within the cell. An atom moves by 1.5 Å or more, so that distance is too long if a like site lies nearer. By the forces that set off that motion, the phonons' mean energy is 17 meV, and so the Huang–Rhys factor is 38. That makes the band 0.25 eV wide at half its height in the cold, and 0.44 eV at 300 K. The two states' parabolas cross 0.19 eV up, which is the classical barrier to capture without light. Any error in HSE06's gap passes into these energies. One pair of parabolas doesn't describe so long a move, so the phonons' energy, the Huang–Rhys factor and the barrier can't be trusted. This isn't the light of a transition within Ni's own d or f shells, which wasn't calculated. In our one test, HSE06 put the emission of C in GaN 0.6 eV too low.", "At a charge of +4 at least one starting structure didn't settle, or rearranged the whole cell, and is left out. Where Ni has a partly filled d or f shell, its levels are less sure, since its starting structures and spins come from semilocal functionals, and a hybrid too can misplace such a shell. No run was made at a negative charge, since the search stops where PBEsol shows no level of the defect's own for more electrons, so such a state isn't ruled out.", "The functionals r²SCAN+rVV10, HSE06 and DD-RSH-CAM agree that this defect can turn positive (a donor level), and that it is stable at a charge of +2, +1 and 0. A level counts here however deep it is, and needn't dope the crystal. Further charges may be stable in each. Of the levels that can be compared, (+2/+1) differs most: r²SCAN+rVV10, HSE06 and DD-RSH-CAM put it 24%, 26% and 72% of the way up their gaps, and differ by 48% of the gap. Levels that aren't settled in DD-RSH-CAM are left out of this comparison, and the functionals may differ more on those. These results aren't independent: each hybrid starts from r²SCAN+rVV10's structures and spins and tries no other charge, and r²SCAN+rVV10 takes HSE06's band edges."]}, "run_times": {"this_property": ["Our DFT code, r²SCAN single point (20 atoms, 20 k-points): 11 s on 4 vCPUs (AMD EPYC).", "Our DFT code, r²SCAN single point (20 atoms, 84 k-points): 28 s on 16 vCPUs (Intel Xeon).", "Our DFT code, r²SCAN single point with band energies, 4 runs (20 atoms): from 7 s (48 k-points, bands at 4 k-points) to 19 s (20 k-points, bands at 61 k-points) on 16 vCPUs, summing to 57 s.", "Our DFT code, HSE06 single point with band energies (20 atoms, 24 k-points, bands at 6 k-points): 3.5 min on 32 vCPUs (AMD EPYC).", "Our DFT code, r²SCAN DFPT Γ-point phonons, permittivity and Born charges with their ground state (20 atoms, 45 k-points, 140-point k-mesh for the density and further k-points of its own for the field's response): 4.2 min on 16 vCPUs (AMD EPYC).", "pydefect, finite-size charge corrections, 67 runs: 2 to 4 s each on 4 vCPUs (AMD EPYC), summing to 3.0 min.", "Its runs, timed or not, include those on the perfect crystal, and the semilocal search for the defect's structures."]}}